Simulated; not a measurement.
{"formula": "YB6", "space_group": "Pm-3m", "property": "dilute substitutional solute", "of": {"solute": "O", "on_the_site_of": "B"}, "method": {"name": "r²SCAN supercell, relaxed in a fixed cell and corrected for its strain", "program": "dft", "known_error": "In pure non-magnetic metals, plain r²SCAN missed 22 measured heats of solution by 0.13 eV on average and up to 0.5, 32 changes of volume by 0.6 Å³ and up to 3.8, with transition metals' the worst, and 18 bindings with a vacancy by 0.07 eV and up to 0.2, and all three heats at saturation were 0.3 to 0.7 eV too high; no compound was checked."}, "notes": ["One atom of O took the place of one of B in a supercell of 84 atoms that repeats every 10.0 Å, and the atoms were relaxed in the fixed cell.", "Only the kinds of vacancy beside the solute were calculated, and the host's commonest may be another."], "caution": "Some of these results are doubtful; see the notes after them.", "values": {"replaces": "B", "heat_of_solution_from_its_element_eV": -0.89, "chemical_potential_of_the_replaced_atom_for_that_heat_from_its_element_eV": -0.02, "heat_of_solution_at_saturation_eV": 4.27, "change_of_volume_Å3_per_solute_atom": 3.0, "strongest_binding_with_a_neighbouring_vacancy_eV": 2.12, "that_vacancy_is_of": "B"}, "structure": {"cell": {"a": 4.089}, "sites": [["Y", "1a", 0, 0, 0], ["B", "6f", 0.1989, 0.5, 0.5]], "relaxed_in": "r²SCAN", "starting_structure": "a calculated one from the Materials Project"}, "ground_state": {"method": "r²SCAN", "program": "dft", "energy_above_hull_meV_per_atom": 13, "magnetic_order": "none"}, "notes_on_the_results": {"notes": ["Its heat of solution on B is −0.89 eV, counted from O₂ molecules, so dissolving it gives off heat. That is for the growth of the host that favours the solute most, with a chemical potential, counted from the element at 0 K, of −0.02 eV for B, in equilibrium with solid YB₄ from the Materials Project and solid YB₁₂ from the Materials Project. At saturation the heat on B is 4.27 eV, with chemical potentials, counted from the elements at 0 K, of −5.16 eV for O and −0.02 eV for B, in equilibrium with solid YB₄ from the Materials Project, solid YB₁₂ from the Materials Project and solid B₆O from the Materials Project. The higher the heat at saturation, the less dissolves there. The other elements' sites weren't calculated, and may be cheaper.", "Relaxing moves the nearest atoms: 5 B by between 0.22 Å inwards and 0.07 Å outwards. The O ends 1.35 Å off the site, and as nearest neighbours has 2 B at 1.43 to 1.56 Å. By the cell's stress and the host's bulk modulus, each atom of O would swell the crystal by 3.0 Å³, or 31% of a mean atom's volume. This state has no moments, and no run started with one on the solute.", "Its binding energy with a vacancy of B at 1.63 Å is 2.12 eV, so they attract. There the O, which is on B, moves 0.12 Å away from the empty site. With other neighbours it is 0.98 eV for B at 1.74 Å. Each is counted from the solute and the vacancy in cells of their own, with every cell corrected for its strain.", "A vacancy of B at 1.63 Å gains 2.12 eV beside the O, and alone takes only 2.02 eV in the growth for which the heat of solution is given. So by these energies the O would make its own vacancy, and dissolve more cheaply than the heat of solution says, which is for the lone atom.", "No site between the atoms was calculated. Each cell was relaxed again after the O, or a lone vacancy's neighbour, had been pushed 0.3 Å off its place, so that no symmetry could hold it. That lowered the cell's energy by 0.18 eV for the lone O on B, and the results above are for that form. A lower form may still have been missed. Zero-point motion and the entropy of vibrations are left out."]}, "run_times": {"this_property": ["Choice of a supercell: 4 s on 16 vCPUs (AMD EPYC).", "r²SCAN single point (7 atoms, 2,304 k-points): 11 s on 4 vCPUs (AMD EPYC).", "r²SCAN single point, 2 runs (7 atoms, 2,304 k-points): 24 s each on 4 vCPUs (AMD EPYC).", "r²SCAN single point, 5 runs (192 k-points): from 2.6 min to 3.2 min (both of those: 83 atoms) on 16 vCPUs (AMD EPYC), summing to 14 min.", "r²SCAN relaxation in a fixed cell, 12 runs (3×3×3 k-mesh): from 37 s (84 atoms, 5 steps) to 1.9 min (84 atoms, 16 steps) on 16 vCPUs (AMD EPYC), summing to 12 min.", "r²SCAN relaxation in a fixed cell (83 atoms, 3×3×3 k-mesh, 9 steps): 57 s on 16 vCPUs (AMD EPYC).", "Together these used 7.2 vCPU-hours.", "Its runs, timed or not, include those on the perfect crystal, but not any shared ones behind its elements' energies and its competing phases."]}}